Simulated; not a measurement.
{"material": "amorphous Si₇₇B₁₂Zr₁₁ oxide", "nominal_atomic_percent": {"B": 4.08, "O": 65.99, "Si": 26.19, "Zr": 3.74}, "how_its_cells_were_made": "The learned potential PET-MAD-S 1.6 cooled 6 melts of about 100 atoms (starting temperature 4100 to 4500 K) at 110 to 120 K/ps, with its pressure corrected to DFT's, to 45% of their starting temperature, and then to 300 K in a few ps. VASP, in r²SCAN+rVV10 without spin, then relaxed each glass's atoms and volume at 0 K. Springs kept the hot anions from pairing. So fast a quench leaves more disorder than a real glass has, and the composition may really crystallise or unmix.", "cell": "Number 5 of 6. One cell's values scatter about the glass's.", "atoms_in_the_cell": {"B": 4, "O": 66, "Si": 26, "Zr": 4}, "structure": {"method": "A learned potential's quench, last relaxed in r²SCAN+rVV10 by our DFT code.", "cubic_cell_side_angstrom": 11.249, "positions_angstrom": {"B": [[1.15, 7.04, 5.33], [10.76, 1.5, 11.09], [7.0, 6.61, 7.37], [4.3, 3.37, 5.72]], "O": [[8.84, 4.8, 1.69], [10.69, 1.82, 9.76], [4.43, 1.76, 0.07], [11.2, 5.1, 2.95], [7.83, 1.24, 2.23], [6.57, 3.89, 0.33], [9.87, 9.81, 7.4], [2.88, 7.57, 11.03], [4.76, 2.09, 8.69], [2.19, 3.73, 3.06], [2.9, 11.16, 1.41], [5.76, 9.4, 5.5], [3.79, 9.0, 7.29], [9.18, 8.14, 9.79], [9.84, 4.6, 9.34], [3.84, 4.65, 5.87], [10.34, 0.4, 2.6], [6.91, 7.45, 8.39], [6.73, 9.1, 10.52], [6.25, 0.36, 4.13], [1.58, 6.46, 6.45], [2.38, 9.62, 9.48], [6.92, 3.47, 8.71], [0.24, 0.59, 7.42], [4.07, 1.94, 2.62], [7.92, 6.61, 6.39], [10.18, 5.41, 6.79], [5.08, 10.74, 9.15], [5.54, 3.1, 6.24], [7.9, 10.85, 5.96], [3.47, 6.01, 8.08], [5.54, 11.24, 1.65], [10.99, 10.36, 5.15], [0.64, 3.97, 0.75], [7.95, 4.02, 6.34], [7.53, 9.87, 2.57], [5.49, 0.44, 6.71], [1.3, 7.28, 8.98], [7.05, 0.66, 10.41], [0.99, 9.21, 3.22], [10.64, 2.98, 7.42], [4.6, 7.12, 5.8], [7.59, 7.22, 2.29], [7.39, 6.53, 10.73], [1.96, 6.98, 4.22], [7.5, 10.15, 8.45], [8.97, 0.99, 7.93], [5.97, 5.51, 7.27], [1.03, 4.79, 8.33], [10.48, 6.46, 0.15], [0.38, 8.73, 10.93], [3.27, 9.18, 4.68], [1.68, 1.22, 3.52], [1.31, 9.54, 7.09], [0.45, 0.71, 0.34], [3.06, 0.23, 7.72], [9.4, 8.76, 1.05], [3.54, 2.48, 5.05], [3.29, 8.15, 2.25], [2.18, 5.89, 1.63], [9.54, 8.63, 3.58], [11.25, 7.76, 5.27], [4.8, 6.26, 1.16], [9.79, 2.17, 0.66], [9.66, 2.91, 3.22], [9.03, 5.28, 4.34]], "Si": [[8.45, 8.57, 2.36], [10.46, 1.58, 8.18], [6.58, 10.53, 9.73], [10.71, 4.47, 8.0], [8.82, 5.32, 5.93], [6.8, 0.05, 2.63], [4.6, 0.64, 8.07], [9.4, 1.63, 2.23], [6.62, 3.81, 7.22], [7.57, 7.86, 9.85], [4.37, 5.86, 6.76], [1.83, 6.14, 8.0], [3.34, 6.91, 1.18], [4.2, 0.88, 1.38], [1.74, 8.3, 10.16], [10.17, 8.01, 11.1], [8.56, 10.76, 7.43], [6.33, 10.93, 5.58], [11.24, 10.39, 6.76], [2.63, 9.95, 7.93], [1.28, 4.65, 2.1], [10.9, 9.0, 4.28], [2.85, 2.34, 3.58], [9.68, 4.52, 3.08], [2.43, 8.37, 3.56], [4.35, 8.72, 5.81]], "Zr": [[6.74, 5.71, 1.11], [10.13, 4.54, 0.04], [1.04, 11.24, 2.12], [6.02, 2.42, 10.32]]}}, "density": {"method": "The volume that VASP's r²SCAN+rVV10 gave after the learned potential's quench.", "known_error": "It was 4% from the measured density (root mean square) in 45 oxide glasses and dense films.", "g_per_cm3": 2.56}, "thermal_conductivity": {"method": "Calculated by the harmonic theory of Allen and Feldman, in r²SCAN+rVV10 without spin, by our plane-wave PAW DFT code. That relaxed the cell's atoms again at its volume, to 0.003 eV/Å, and found its force constants by perturbation theory, at 500 eV and Γ. They were interpolated to 4×4×4 wavevectors, with the long-ranged forces of the Born charges. A mode's diffusivity sums its couplings to the others by the heat flux, and we gave that sum's delta function a Gaussian's standard deviation of 1.5 meV, which is four spacings of the lower half of the modes. The modes have Bose–Einstein statistics, and the structure is frozen at every temperature. Anharmonicity, the long free paths of sound waves, any electrons' heat and a film's interfaces are left out.", "known_error": "It usually reads low, and it failed its check on films. For about 55 bulk oxide glasses at room temperature, it gave a median 0.8 of the measured value, and 0.65 to 1.1 for eight in ten. About a quarter of those were measured as diffusivities, which we multiplied by our own heat capacities. For 19 oxide and nitride films the median was 0.8 too, but that range was 0.5 to 1.6, and it predicted the changes between one laboratory's films no better than assuming none. In–Zn and In–Ga–Zn oxides read 0.45 to 0.75, and no oxide of Hf or Zr could be checked. Other temperatures are nearly unchecked, and the cold values can be much lower still, as Si₃N₄'s was at 100 K.", "at_300_k_w_per_m_k": 0.821, "along_x_y_and_z_at_300_k_w_per_m_k": [0.96, 0.641, 0.862], "by_temperature_w_per_m_k": {"100 K": 0.436, "150 K": 0.588, "200 K": 0.691, "250 K": 0.765, "300 K": 0.821, "400 K": 0.898, "500 K": 0.947, "600 K": 0.98}}, "dielectric_response": {"method": "Perturbation theory in r²SCAN+rVV10 by our DFT code, on a shifted 2×2×2 mesh, with the ions' part from the harmonic modes at Γ. One soft mode can dominate that part in a cell.", "known_error": "These weren't themselves checked against measurements. In 356 oxide cells both constants were a median 2% above those of a method in VASP, whose static constant erred by about 25% against measured oxides. That one was 1.6 to 1.8 times too high for five of nine films with much La or Zr, and only 0.4 to 0.6 of the four highest measured constants, those of Nb₂O₅, SrTa₂O₆, LaLuO₃ and a bismuth borate.", "electronic_dielectric_constant": 2.4, "static_dielectric_constant": 4.88, "mean_born_charges_e": {"B": 2.29, "O": -1.71, "Si": 3.31, "Zr": 4.36}}, "run_times": ["r²SCAN+rVV10 relaxation, perturbation theory with a field and Allen–Feldman sums in our DFT code (100 atoms): 434 s on 16 vCPUs (AMD EPYC)."]}